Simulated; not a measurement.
{"material": "rock-salt MgO with 2 Sr for Mg in 16 formula units, with its cations in a quasi-random order, stress-free", "wanted": "its permittivity, soft modes and gap, as a capacitor's dielectric", "series": ["rock-salt MgO with 2 M for Mg in 16 formula units, with its cations in a quasi-random order, stress-free: M changes", "rock-salt MgO with n times 1 Sr for Mg, with its cations in a quasi-random order, stress-free: the share changes", "rock-salt MO with 2 Sr for M in 16 formula units, with its cations in a quasi-random order, stress-free: M changes"], "method": "Plane-wave PAW DFT in VASP 6.6.1 (a patched build, r10), at 0 K and without spin, in a neutral periodic cell, Mg₁₄Sr₂O₁₆. It has a cutoff of 600 eV, mostly the GW potentials, a correction for Pulay stress, and 16 k-points, moved a quarter of a step off Γ. Its cations' order is the one in that cell whose pair correlations are nearest to a random alloy's. The learned potential PET-MAD searched for distortions from 34 shaken starts, and PBEsol relaxed its lowest minimum. Each functional relaxed the atoms and the lattice itself, and went on downhill wherever a vibration at Γ was unstable, alone or with a strain, whose stiffness was taken from the learned potential. So only distortions with this cell's period were tried. Force constants are by central differences: along all 93 directions in PBEsol, and along the soft and polar ones (8 in r²SCAN+rVV10 and 8 in the LDA) in the others, with PBEsol's between the rest. Optical permittivities and Born charges are by perturbation theory, which VASP doesn't have for meta-GGAs. So each permittivity that is labelled r²SCAN+rVV10 has that functional's structure and forces, but PBEsol's optical part and Born charges on that structure. For fields of 1 MV/cm, the atoms are relaxed at fixed strain under the field's forces on their zero-field Born charges, with the symmetry that the field leaves. Gaps are on a finer mesh through Γ. A hybrid's is for the r²SCAN+rVV10 structure, as PBEsol's gap there plus the hybrid's change from it on a coarse mesh. The dielectric-dependent hybrid is PBE0 with its share of exact exchange set to 1 over PBEsol's mean optical permittivity there.", "definitions": "Permittivities are relative and at fixed strain, for one domain with classical ions at 0 K, and have no part from moving walls, hopping defects or carriers. a, b and c are the conventional axes of the ideal rock-salt structure, as this cell deforms them. Where it shears them, values along a, b and c are along the three perpendicular directions that lie nearest to them. A mean is a third of the trace. A numerical range is for every force constant being 0.1 eV/Å² stiffer or softer, and a permittivity is given as over a value where a direction that carries a dipole is too flat to resolve. The permittivity between two fields is the change in electric displacement over the change in field, each applied to the relaxed cell. An axis's soft mode is the lowest transverse vibration that gives at least a tenth of the ions' permittivity along it, or else the one that gives most. Where several give about a tenth, a slight change in the forces can change which that is. A negative frequency is an imaginary one. A polar distortion is one that allows a polarisation which the ions on their ideal sites wouldn't, and may be only a dopant's off-centring. Shifts are from the nearest ideal sites, less the anions' mean shift. Their polarisation has no part from the electrons, and includes that of the atoms that move around a dopant or vacancy, which isn't ferroelectricity. Space groups hold within 0.012 Å, and coordinations are Hoppe's effective ones. A cell's framework is the bonds of the cations on Mg's sites, up to 1.3 times each one's mean length. The cell counts as its phase while it keeps most of the ideal framework's bonds, gains few others, and keeps roughly its shape, so it may be tilted, distorted, or rebuilt around a dopant.", "known_errors": ["Against measurements, where the first method is judged by marks that were set beforehand. In these checks alone, a cell with any polar distortion counts as having a 1/ε of 0, since none of the measured crystals is ferroelectric.", "1/ε of rock-salt oxides at room temperature, in r²SCAN+rVV10, PBEsol and the LDA: 4 values are off by a mean 20%, 32% and 29%, or with signs −18%, −32% and −27% (mark 20%). That passes.", "1/ε between undoped oxides or their axes, in r²SCAN+rVV10, PBEsol and the LDA: 20 changes are off by 23%, 24% and 26% of their mean size (mark 50%); the sign is right in 20, 20 and 20 of 20 (mark 80%). That passes. Scored again afterwards, with each polar cell's own permittivity: 20 changes are off by 24%, 26% and 26% of their mean size; the sign is right in 20, 19 and 20 of 20.", "1/ε with doping or alloying, in rutile, perovskites and MgO, where Al in rutile has only a sign, in r²SCAN+rVV10, PBEsol and the LDA: 7 changes are off by 132%, 122% and 136% of their mean size (mark 50%); the sign is right in 8, 5 and 7 of 10 (mark 80%). That misses. Scored again afterwards, with each polar cell's own permittivity: 7 changes are off by 62%, 72% and 63% of their mean size; the sign is right in 8, 6 and 7 of 10.", "The permittivity in a field has no check against measurements for such oxides.", "Undoped oxides' soft modes at room temperature, in r²SCAN+rVV10, PBEsol and the LDA: 11 values are off by a mean 17%, 27% and 15%, or with signs −14%, −27% and −9% (mark 15%). That misses.", "Undoped oxides' lattice constants at room temperature, in r²SCAN+rVV10, PBEsol and the LDA: 12 values are off by a mean 0.2%, 0.3% and 1.2%, or with signs −0.2%, −0.3% and −1.2% (mark 0.5%). That passes.", "Undoped oxides' optical permittivity, which for the first method is PBEsol's on its structure, in r²SCAN+rVV10, PBEsol and the LDA: 7 values are off by a mean 15%, 16% and 15%, or with signs 15%, 16% and 15% (mark 10%). That misses.", "Undoped oxides' gaps, mostly optical ones, in HSE06, the dielectric-dependent hybrid, r²SCAN+rVV10, PBEsol and the LDA: 18 values are off by a mean 8%, 6%, 29%, 42% and 40%, or with signs −2.6%, 3.0%, −29%, −42% and −40% (mark 10%); 11 changes are off by 38%, 20%, 38%, 48% and 43% of their mean size (mark 50%); the sign is right in 10, 11, 10, 9 and 10 of 11 (mark 80%). That passes.", "Measured films of about Mg₁₃Be₃O₁₆ have a permittivity of 18 (Lee and others), nearly twice MgO's, which this method misses: r²SCAN+rVV10 gives about 9.6, against MgO's 9.5.", "A finer k-mesh moved a soft mode's force constant by up to 0.1 eV/Å² in rutile, anatase and SrTiO₃, which is about 3% of a permittivity of 100, and 30% of one of 1,000. Equivalent axes can differ by as much. Four cases were repeated whole on finer meshes, which moved their gaps by under 1%.", "In the first 63 repeats in Quantum ESPRESSO, with other potentials, PBEsol's 1/ε differed by a median 3%. Soft crystals differed more: KTaO₃'s permittivity was about 330 here and 2,500 there, and BaO's 109 and 75.", "A doped cell is one arrangement, and not an average over them. So the arrangement, and the cell's shape, can decide the sign of a change, and of a trend with the share.", "The learned potential slightly favours polar forms. Of the first 135 cells that were searched again from another seed, two ended lower, by 1 and 4 meV per formula unit. "], "static_permittivity_along_a_b_c": {"r²SCAN+rVV10": [19.8, 16.1, 16.1], "PBEsol": [20.0, 16.9, 16.9], "LDA": [18.5, 15.6, 15.6]}, "mean_static_permittivity": {"r²SCAN+rVV10": 17.4, "PBEsol": 17.9, "LDA": 16.6}, "principal_static_permittivities": {"r²SCAN+rVV10": [14.4, 17.8, 19.8], "PBEsol": [15.3, 18.5, 20.0], "LDA": [14.2, 17.1, 18.5]}, "optical_permittivity_along_a_b_c": {"PBEsol on the r²SCAN+rVV10 structure": [3.4, 3.4, 3.4], "PBEsol": [3.41, 3.41, 3.41], "LDA": [3.35, 3.35, 3.35]}, "along a (the most polarisable axis in PBEsol)": {"static_permittivity's_numerical_range": {"r²SCAN+rVV10": [19.1, 20.7], "PBEsol": [19.2, 20.8], "LDA": [17.9, 19.2]}, "permittivity_between_fields_of_±1_MV_per_cm": {"r²SCAN+rVV10": 19.8, "PBEsol": 19.9, "LDA": 18.5}, "polarisation_gained_in_each_field_uC_per_cm2": {"r²SCAN+rVV10": [1.67, 1.67], "PBEsol": [1.67, 1.67], "LDA": [1.55, 1.55]}, "energy_stored_in_each_field_J_per_cm3": {"r²SCAN+rVV10": [0.83, 0.83], "PBEsol": [0.83, 0.83], "LDA": [0.77, 0.77]}}, "soft_mode_along_a_b_c_per_cm": {"r²SCAN+rVV10": [136, 149, 149], "PBEsol": [138, 148, 148], "LDA": [145, 151, 151]}, "its_share_of_the_ions'_permittivity": {"r²SCAN+rVV10": [0.54, 0.24, 0.24], "PBEsol": [0.5, 0.22, 0.22], "LDA": [0.5, 0.21, 0.21]}, "the_cell's_lowest_and_highest_optical_vibration_per_cm": {"PBEsol": [138, 622]}, "gap_eV": {"r²SCAN+rVV10": 4.91, "PBEsol": 3.95, "LDA": 4.26, "HSE06": 5.81, "dielectric-dependent hybrid": 6.99}, "dielectric-dependent_hybrid's_share_of_exact_exchange": 0.294, "space_group": {"r²SCAN+rVV10": "Fmmm", "PBEsol": "Fmmm", "LDA": "Fmmm"}, "a_b_c_A": {"r²SCAN+rVV10": [4.348, 4.341, 4.341], "PBEsol": [4.363, 4.359, 4.359], "LDA": [4.315, 4.309, 4.309]}, "angles_deg": {"r²SCAN+rVV10": [89.5, 90.0, 90.0], "PBEsol": [89.5, 90.0, 90.0], "LDA": [89.5, 90.0, 90.0]}, "volume_per_formula_unit_A3": {"r²SCAN+rVV10": 20.48, "PBEsol": 20.72, "LDA": 20.03}, "mean_polar_shift_of_Mg_along_a_b_c_A": {"r²SCAN+rVV10": [0.0, 0.0, 0.0], "PBEsol": [0.0, 0.0, 0.0], "LDA": [0.0, 0.0, 0.0]}, "what_explains_them_in_r²SCAN+rVV10": {"by_element": {"Sr": {"mean_bond_A": 2.347, "shortest_bond_A": 2.322, "coordination": 6.0, "largest_shift_A": 0.01, "mean_PBEsol_born_charge_along_a_b_c_e": [2.38, 2.46, 2.46]}, "Mg": {"mean_bond_A": 2.134, "shortest_bond_A": 1.985, "coordination": 5.8, "largest_shift_A": 0.12, "mean_PBEsol_born_charge_along_a_b_c_e": [2.02, 2.01, 2.01]}, "O": {"largest_shift_A": 0.27, "mean_PBEsol_born_charge_along_a_b_c_e": [-2.06, -2.07, -2.07]}}, "framework's_bonds": {"ideal": 96, "lost": 0, "new": 0}, "valence_edge": {"over_the_mean_potential_at_the_oxygen_cores_eV": 121.34, "elements'_shares": {"O": 0.95}}, "conduction_edge": {"over_the_mean_potential_at_the_oxygen_cores_eV": 126.26, "elements'_shares": {"Mg": 0.46, "O": 0.45, "Sr": 0.09}}}, "changes": {"from": "rock-salt MgO, stress-free", "1000 over the mean static permittivity": {"r²SCAN+rVV10": -48.1, "PBEsol": -43.3, "LDA": -46.0, "methods_agree_on_the_sign": "yes"}, "the permittivity between fields of ±1 MV/cm along the most polarisable axis": {"r²SCAN+rVV10": 10.33, "PBEsol": 9.8, "LDA": 9.1, "methods_agree_on_the_sign": "yes"}, "the gap, in eV": {"r²SCAN+rVV10": -0.84, "PBEsol": -0.7, "LDA": -0.78, "HSE06": -0.85, "dielectric-dependent hybrid": -1.12, "methods_agree_on_the_sign": "yes"}}, "r²SCAN+rVV10_structure": {"cell_A": [[4.348, 4.362, 4.362], [4.348, 4.321, -4.321], [-4.348, 4.321, -4.321]], "fractional_positions": {"Sr": "0.2500 0.9993 0.7493; 0.2500 0.2507 0.0007", "Mg": "0.9893 0.2554 0.2446; 0.9895 0.9935 0.0065; 0.9893 0.7554 0.7446; 0.9895 0.5170 0.4830; 0.5105 0.2565 0.7435; 0.2500 0.5045 0.2545; 0.2500 0.7455 0.4955; 0.5107 0.9946 0.5054; 0.7574 0.9959 0.2533; 0.7426 0.2541 0.4967; 0.7426 0.5033 0.7459; 0.5105 0.7330 0.2670; 0.5107 0.4946 0.0054; 0.7574 0.7467 0.0041", "O": "0.9805 0.0013 0.4819; 0.9558 0.2721 0.7279; 0.9805 0.5181 0.9987; 0.5442 0.9779 0.0221; 0.2500 0.9805 0.2698; 0.4983 0.5008 0.4992; 0.0017 0.7492 0.2508; 0.2500 0.5198 0.7305; 0.2500 0.2695 0.4802; 0.5195 0.2487 0.2681; 0.7500 0.0000 0.7500; 0.5195 0.7319 0.7513; 0.2500 0.7302 0.0195; 0.7500 0.5000 0.2500; 0.7500 0.2500 0.0000; 0.7500 0.7500 0.5000"}}, "run_times": ["a search with the learned potential PET-MAD, 3 runs (16 to 32 atoms): 26 to 75 s each on 16 vCPUs (AMD EPYC).", "PBEsol relaxation in VASP, 2 runs (32 atoms): 85 to 113 s each on 32 vCPUs (Intel Xeon).", "PBEsol forces on displaced atoms in VASP, 3 runs (32 atoms): 415 to 626 s each on 32 vCPUs (AMD EPYC).", "r²SCAN+rVV10 relaxation in VASP (32 atoms): 505 s on 32 vCPUs (AMD EPYC).", "PBEsol permittivity and Born charges by perturbation theory in VASP, 2 runs (32 atoms): 391 to 424 s each on 32 vCPUs (AMD EPYC, Intel Xeon).", "r²SCAN+rVV10 forces on displaced atoms in VASP, 3 runs (32 atoms): 395 to 598 s each on 32 vCPUs (AMD EPYC).", "r²SCAN+rVV10 relaxation under constant forces in VASP (32 atoms): 594 s on 32 vCPUs (Intel Xeon).", "r²SCAN+rVV10 levels on a fine mesh in VASP (32 atoms): 127 s on 32 vCPUs (Intel Xeon).", "PBEsol relaxation under constant forces in VASP (32 atoms): 112 s on 32 vCPUs (AMD EPYC).", "PBEsol levels on a fine mesh in VASP, 2 runs (32 atoms): 106 to 144 s each on 32 vCPUs (Intel Xeon).", "LDA relaxation in VASP (32 atoms): 163 s on 32 vCPUs (AMD EPYC).", "LDA forces on displaced atoms in VASP (32 atoms): 429 s on 32 vCPUs (AMD EPYC).", "LDA permittivity and Born charges by perturbation theory in VASP (32 atoms): 470 s on 32 vCPUs (AMD EPYC).", "LDA relaxation under constant forces in VASP (32 atoms): 71 s on 32 vCPUs (Intel Xeon).", "LDA levels on a fine mesh in VASP (32 atoms): 120 s on 32 vCPUs (AMD EPYC).", "HSE06 single point in VASP, 3 runs (16 to 32 atoms): 140 to 641 s each on 32 vCPUs (AMD EPYC, Intel Xeon).", "dielectric-dependent hybrid single point in VASP (32 atoms): 599 s on 32 vCPUs (AMD EPYC).", "PBEsol relaxation in VASP, 4 runs (16 atoms): 27 to 211 s each on 16 vCPUs (AMD EPYC, Intel Xeon).", "PBEsol forces on displaced atoms in VASP, 2 runs (16 atoms): 86 to 356 s each on 16 vCPUs (AMD EPYC).", "r²SCAN+rVV10 relaxation in VASP, 2 runs (16 atoms): 439 to 925 s each on 16 vCPUs (AMD EPYC).", "PBEsol permittivity and Born charges by perturbation theory in VASP, 2 runs (16 atoms): 111 to 752 s each on 16 vCPUs (AMD EPYC, Intel Xeon).", "r²SCAN+rVV10 forces on displaced atoms in VASP, 2 runs (16 atoms): 383 to 888 s each on 16 vCPUs (AMD EPYC).", "LDA relaxation in VASP, 2 runs (16 atoms): 36 to 299 s each on 16 vCPUs (AMD EPYC, Intel Xeon).", "LDA forces on displaced atoms in VASP, 2 runs (16 atoms): 42 to 158 s each on 16 vCPUs (AMD EPYC, Intel Xeon).", "PBEsol levels on a fine mesh in VASP, 2 runs (16 atoms): 38 to 141 s each on 16 vCPUs (Intel Xeon)."]}